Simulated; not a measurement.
{"formula": "Hf7ZrO16", "space_group": "P-1", "property": "point defect", "of": {"defect": "interstitial O"}, "method": {"name": "r²SCAN supercell at one k-point, searched from several starting structures in PBEsol, relaxed in VASP, given its energies by single points in our DFT code, corrected for its size, and set against HSE06's band edges", "program": "VASP 6.6.1 for the supercells' structures, with our DFT code for their energies, our DFT code for the band edges and the permittivity, and pydefect 0.10.1 for the correction", "known_error": "This sort of defect wasn't checked systematically, but donors' levels deeper than 0.1 eV were 0.4 eV from measured ones on average, and anion vacancies' 0.6 eV; formation energies were 0.5 eV off for Schottky and Frenkel pairs, nearly all in halides, and a like calculation of neutral oxygen vacancies was 0.8 eV off. All those tests but the oxygen vacancies' had VASP's energies for the supercells, and not our DFT code's. The cells weren't relaxed again in our DFT code, which would usually change the energies only slightly. A capture's relaxation and emission peak are more sensitive to that."}, "notes": ["Charges from +2 to −2 were calculated, in a supercell of 96 atoms whose images lie 10.2 Å apart. There, at one mean-value k-point, away from Γ, VASP relaxed 16 defect structures with PBEsol, and then, with r²SCAN, the best at each charge that the defect held. A relaxation stops, often at its first step in the second functional, once it is predicted to gain under 4 meV more in the first or 8 meV in the second, and that gain is counted. One that runs out of steps may have up to 50 meV left. The size correction (after Kumagai and Oba) uses a static permittivity of 15 to 20 by axis.", "The remaining notes are on the crystal's structure and ground state.", "The gap in r²SCAN is typically 20 to 30% too narrow, by our tests."], "caution": "Some of these results are doubtful; see the notes after them.", "structure": {"cell": {"a": 8.501, "b": 8.502, "c": 9.49, "alpha": 110.88, "beta": 108.04, "gamma": 104.81}, "sites": [["Hf", "2i", 0.1248, 0.1172, 0.284], ["Hf", "2i", 0.1249, 0.6171, 0.784], ["Hf", "2i", 0.1667, 0.4087, 0.0337], ["Hf", "2i", 0.166, 0.9085, 0.5341], ["Hf", "2i", 0.3331, 0.091, 0.9659], ["Hf", "2i", 0.3327, 0.59, 0.4655], ["Hf", "2i", 0.375, 0.3833, 0.7161], ["Zr", "2i", 0.3758, 0.8832, 0.2169], ["O", "2i", 0.0886, 0.1317, 0.887], ["O", "2i", 0.0887, 0.6315, 0.387], ["O", "2i", 0.1094, 0.6458, 0.0139], ["O", "2i", 0.1103, 0.1475, 0.5154], ["O", "2i", 0.1317, 0.345, 0.2349], ["O", "2i", 0.1318, 0.8452, 0.7348], ["O", "2i", 0.2442, 0.9525, 0.3635], ["O", "2i", 0.2447, 0.4518, 0.8629], ["O", "2i", 0.2551, 0.0494, 0.1371], ["O", "2i", 0.2552, 0.5479, 0.637], ["O", "2i", 0.3667, 0.1546, 0.7648], ["O", "2i", 0.3678, 0.6529, 0.2649], ["O", "2i", 0.3896, 0.3528, 0.4847], ["O", "2i", 0.3895, 0.8528, 0.9837], ["O", "2i", 0.4098, 0.8668, 0.612], ["O", "2i", 0.4113, 0.368, 0.1122]], "relaxed_in": "r²SCAN", "starting_structure": "an ordered model of a disordered alloy, made by putting other elements into a structure from the Materials Project or the Crystallography Open Database and relaxing it with the learned potential PET-OMat"}, "values": {"host_band_gap_eV": 5.58, "stable_charges": [2, 1, 0, -2], "transition_levels": [{"charges": "+2/+1", "above_valence_band_eV": 0.59, "below_conduction_band_eV": 5.0}, {"charges": "+1/0", "above_valence_band_eV": 0.98, "below_conduction_band_eV": 4.6}, {"charges": "0/-2", "above_valence_band_eV": 2.28, "below_conduction_band_eV": 3.3}], "formation_energy_with_fermi_level_at_valence_band_top_eV": {"+2": 1.17, "+1": 1.76, "0": 2.74, "-1": 5.36, "-2": 7.31}, "formation_energy_with_fermi_level_in_mid_gap_eV": 1.72, "growth_for_these_energies": {"favours_the_defect": "most", "chemical_potentials_from_elements_at_0_K_eV": {"O": -1.1}, "in_equilibrium_with": ["O₂ gas at 1000 K and 1 bar"]}, "opposite_growth": {"chemical_potentials_from_elements_at_0_K_eV": {"O": -5.42}, "in_equilibrium_with": ["solid ZrO₂ from the Materials Project", "solid ZrO (structure by analogy)"], "adds_to_formation_energy_eV": 4.32}, "unpaired_electrons": {"+2": 0, "+1": 1, "0": 0, "-2": 0}, "capture_of_a_carrier": {"charge_before": 0, "captures": "electron", "zero_phonon_line_eV": 2.97, "relaxation_energy_eV": null, "mean_phonon_energy_meV": null, "huang_rhys_factor": null, "classical_barrier_to_nonradiative_capture_eV": null, "emission_peak_if_radiative_eV": null, "emission_width_at_300_K_eV": null}}, "ground_state": {"method": "r²SCAN", "program": "our DFT code", "energy_above_hull_meV_per_atom": 0, "magnetic_order": "none"}, "notes_on_the_results": {"notes": ["Aligned by the mean electrostatic potential, HSE06's valence-band top lies 0.69 eV below r²SCAN's, and its conduction-band bottom 0.43 eV above r²SCAN's, whose gap is 4.46 eV with the supercell's settings. These values leave out spin–orbit coupling, which hardly changes the ground state's gap. Unless it is said below, a deep level stays put while those edges move, so its depth changes by that edge's shift.", "The formation energies and levels are from single points in our DFT code with r²SCAN, at the same k-point, on the structures that VASP relaxed: the perfect cell's and the defect's at charges of +2, +1, 0, −1 and −2. The elements' energies are our DFT code's too, as the chemical potentials are. The structures, the spins, the orbitals that decide which states count and the relaxation that follows a capture are VASP's. So are r²SCAN's own gap and band edges above, and the energy by which the perfect crystal traps a carrier, which therefore compares only roughly with the energies here.", "The level (0/−2) takes more than one electron at once (negative U), and there the charge −1 lies 0.33 eV higher.", "At a charge of −2, it has 2 Hf at 2.06 to 2.19 Å, 1 Zr at 2.12 Å and 3 O at 2.35 to 2.51 Å, and one O atom has moved 1.0 Å away from it. At a charge of 0, it has 1 O at 1.51 Å. At a charge of +1, with one unpaired electron and 68% of the atoms' spin on two O, it has 1 O at 1.46 Å. At a charge of +2, it has 1 O at 1.41 Å.", "From its element at 0 K, whatever else that would form, it costs 1.10 eV less.", "At a charge of 0 the defect can capture an electron from the conduction-band bottom, which frees 2.97 eV. The energy that the atoms then give to phonons is uncertain, since before they move the captured carrier may lie partly in a band, so it isn't given, and nor is what follows from it. Any error in HSE06's gap passes into these energies. This capture is at the level (0/−1), 2.62 eV above the valence-band top and 2.97 eV below the conduction-band bottom. That isn't among the levels above, since the state at a charge of −1 misses being stable by 0.33 eV where it comes nearest. In that state, with one unpaired electron and 83% of the atoms' spin on two O, it has 3 O at 2.07 to 2.48 Å, 2 Hf at 2.10 to 2.28 Å and 1 Zr at 2.22 Å. The electron is taken from its band's edge, though by this method it first traps itself in this crystal, by 0.35 eV, which would lower the zero-phonon line by as much.", "O₂ is taken as no richer than at 1000 K and 1 bar, and all else is at 0 K. With the Fermi level less than 1.93 eV below the conduction-band bottom its energy is below zero, so it would form until it had pushed the Fermi level back.", "The level (+2/+1) lies inside r²SCAN's own valence band, and would leave the gap if it moved with that edge to HSE06's. By this method, the last hole at a charge of +2 is bound hardly more deeply, if at all, than one that traps itself in the perfect crystal, which gains 0.40 eV with its self-interaction avoided. So it may belong or pass to the host, and that charge may not be stable. Each charge's spin was chosen at a k-point that splits degenerate levels, and in PBEsol unless another came close there, so a higher one may be the true one. Only its likeliest places were calculated, so a lower one may have been missed. Only the nearest neighbours are listed, so longer bonds may be left out. HSE06 often makes so wide a gap too narrow, by a few tenths of an eV or, in the widest, by over 2 eV, so levels may lie further from one edge or both than is given, and one just inside the true gap may be missed. The edges' error also passes into the formation energies of charged states, and of those with a shallow or localised carrier."]}, "run_times": {"this_property": ["Our DFT code, r²SCAN single point, 7 runs: from 41 s (96 atoms, 1 k-point) to 8.5 min (97 atoms, 1 k-point, spin-polarised, charged cell) on 4 vCPUs (Intel Xeon), summing to 17 min.", "Our DFT code, HSE06 single point with band energies (48 atoms, 12 k-points, bands at 3 k-points): 4.9 min on 32 vCPUs (AMD EPYC).", "Our DFT code, r²SCAN single point with band energies (48 atoms, 36 k-points, bands at 4 k-points): 65 s on 4 vCPUs (Intel Xeon 6975P-C).", "Our DFT code, r²SCAN DFPT Γ-point phonons, permittivity and Born charges with their ground state (48 atoms, 3×3×3 k-mesh, further k-points of its own for the field's response): 13 s on one H100 GPU.", "pydefect, finite-size charge corrections, 17 runs: 2 to 3 s each on 4 vCPUs, summing to 37 s.", "Its runs, timed or not, include those on the perfect crystal, and any on an element, but not those behind its hull of competing phases."]}}